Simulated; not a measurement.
{"formula": "V2PtN", "space_group": "R-3m", "property": "relaxed structure and formation energy", "method": {"name": "r²SCAN", "program": "dft", "known_error": "On magnetic metals in our tests, it missed measured formation enthalpies by 0.08 eV per atom and volumes by 2% on average. Its competing phases and elements may have used any of our builds. Put on one zero, their energies agreed within 0.13 meV per atom in nine of ten, but about one magnetic run in fifty ended in another state."}, "notes": ["A learned potential took the relaxation's first steps, and DFT finished it. No distortion of lower symmetry was looked for, except any that an order of spins or orbitals brings, so the crystal may be unstable against one.", "The values with spin–orbit coupling rest on a further run, with no atom moved and the spins started along c. All the others leave it out.", "The hull is built from a list of measured and predicted phases of these elements, in the same method. Most of those were relaxed by a learned potential and then loosely by DFT, which in a few left the potential's cell as it was.", "In our tests the cohesive energies of 22 transition metals missed by 0.4 eV per atom on average, and a compound carries its elements' errors in proportion.", "The states at the Fermi level are averaged over about 0.1 eV.", "The formation energy is relative to bcc V, fcc Pt and N₂ molecules.", "Our list of phases has no other structure of this formula, so none was compared."], "caution": "Some of these results are doubtful; see the notes after them.", "structure": {"cell": {"a": 2.88, "c": 19.468}, "sites": [["V", "6c", 0, 0, 0.2216], ["Pt", "3a", 0, 0, 0], ["N", "3b", 0, 0, 0.5]], "relaxed_in": "r²SCAN", "before_relaxation": {"source": "a calculated one from the Alexandria database", "space_group": "R-3m", "cell": {"a": 2.903, "c": 19.492}, "sites": [["V", "6c", 0, 0, 0.2212], ["Pt", "3a", 0, 0, 0], ["N", "3b", 0, 0, 0.5]]}}, "values": {"formation_energy_eV_per_atom": -0.927, "energy_above_hull_meV_per_atom": 90, "cohesive_energy_eV_per_atom": 5.88, "band_gap_eV": 0.0, "states_at_fermi_level_per_eV_per_atom": 0.62, "unenhanced_sommerfeld_coefficient_mJ_per_K2_per_mol_of_atoms": 1.47, "density_g_per_cm3": 11.08, "volume_Å3_per_atom": 11.65, "magnetic_order": "antiferromagnetic", "kind_of_order_is_decided_in_this_method": true, "net_moment_μB_per_formula_unit": 0.0, "formation_energy_with_spin_orbit_eV_per_atom": -0.924, "band_gap_with_spin_orbit_eV": 0.0, "states_at_fermi_level_with_spin_orbit_per_eV_per_atom": 0.62, "dimensions_of_bonding": 3, "is_polar": false, "nearest_neighbours_Å": {"V–N": 1.98, "V–Pt": 2.74}, "neighbours": {"V": "3 N at 1.98 Å, 9 V (3 at 2.71 and 6 at 2.88 Å) and 3 Pt at 2.74 Å", "Pt": "6 V at 2.74 Å and 6 Pt at 2.88 Å [cuboctahedron]", "N": "6 V at 1.98 Å [NV₆ octahedron, angles 87 to 93°]"}, "lowest_mixture_of_other_formulas": [{"formula": "VN", "space_group": "P-6m2", "share_of_atoms": 0.5, "formation_energy_eV_per_atom": -1.355, "structure_is_from": "the Materials Project"}, {"formula": "VPt", "space_group": "Pmma", "share_of_atoms": 0.5, "formation_energy_eV_per_atom": -0.678, "structure_is_from": "the Materials Project"}], "energy_above_that_mixture_meV_per_atom": 90}, "notes_on_the_results": {"notes": ["Through its 3 N, V shares edges with 3 V, and corners with 9 V (V–N–V 93 to 180°). That count leaves out Pt.", "DFT often gives a metal weak moments that the real one lacks, so this one's may not be real."]}, "run_times": {"relaxation_and_ground_state": ["The learned potential PET-OMat, first guess at the structure, which DFT may not use (4 atoms): 8 s on 4 vCPUs (Intel Xeon).", "r²SCAN single point, 8 runs: from 5 s (4 atoms, 1,152 k-points, light settings) to 14 s (8 atoms, 484 k-points, spin-polarised, light settings) on 4 vCPUs (AMD EPYC), summing to 69 s.", "r²SCAN single point, 5 runs (8 atoms, spin-polarised): from 6 s to 26 s (both of those: 576 k-points, light settings) on 16 vCPUs, summing to 67 s.", "r²SCAN relaxation, 2 runs (4 atoms, 1,024 k-points): 9 s (5 steps) and 11 s (7 steps) on 4 vCPUs (AMD EPYC).", "r²SCAN relaxation, 3 runs: from 7 s (4 atoms, 5,776 k-points, 4 steps) to 12 s (4 atoms, 5,488 k-points, 6 steps) on 16 vCPUs, summing to 29 s.", "r²SCAN single point with band energies (8 atoms, 2,888 k-points, bands at 266 k-points, spin-polarised): 22 s on 16 vCPUs (AMD EPYC).", "r²SCAN single point with density of states (8 atoms, 200 k-points, 1,600-point k-mesh for the density of states, spin-polarised): 6 s on 16 vCPUs (AMD EPYC).", "r²SCAN+SOC single point with density of states (8 atoms, 200 k-points, 1,600-point k-mesh for the density of states): 39 s on 16 vCPUs (Intel Xeon).", "Together these used 50 vCPU-minutes."]}}